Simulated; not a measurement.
{"material": "I4/mmm WSi₂(001) on P-3m1 Ta₂C(0001)", "family": "joints between two conductors", "design": {"substrate": "Ta2C", "film": "WSi2", "fit": 1}, "method": "One abrupt interface between two stoichiometric slabs in vacuum, at 0 K, with the film strained to the substrate. Indices are on the axes of each space group's standard setting. Each crystal was relaxed beforehand in r²SCAN+rVV10 in VASP. The learned potential PET-MAD ranked its faces and endings, and with D3 chose the arrangement, and but for magnetic metals and some other magnets set the film's thinning and inner displacements and each slab's far face, which DFT holds as they are. r²SCAN+rVV10 in our DFT code (PAW, 480 eV, dipole correction) relaxed up to 6 Å on each side of the interface, and the same atoms of each slab alone, for up to three pairs of endings. The values are those of the pair with the highest work of separation less the cost of its two cuts, which is the potential's less what the bare slabs gain in DFT.", "check_against_measurements": {"summary": "The works were compared with published values for 30 pairs. The 6 pairs of solid elements, whose values rest on estimated surface energies, were 0.27 J/m² off (root mean square), but the 24 of a metal on a carbide, nitride or boride, mostly measured as liquid drops and then raised by 28% (the median by which the solid metals' calculated surface energies exceed their liquids' measured surface tensions), were 1.3 J/m² too high on average, and their differences hardly beat predicting none (1.15 against 1.26 J/m²). The work functions of 41 faces, nearly all of elements, were 0.31 eV off, and 0.11 eV too low on average. Works between other compounds, and the distance, are unchecked. About a fifth of the library was added after this comparison: most of its magnets, ordered alloys and semimetals, every crystal of over 24 atoms, and those with Pr, Nd or a noble gas.", "properties": {"work of separation": {"bar": "missed, with an error in a change of 1.18 J/m², against a bar of 0.45 and 1.44 for predicting no change", "least_change_taken_as_resolved": "1.45 J/m²"}, "contact potential": {"bar": "missed, with an error in a change of 0.41 eV, against a bar of 0.30 and 0.82 for predicting no change", "least_change_taken_as_resolved": "0.45 eV"}}}, "warnings": ["Nothing tests how far the two crystals would react in time, or whether this interface could be grown. Other faces, endings or oxygen contents can give very different values."], "substrate": {"formula": "Ta2C", "space_group": "P-3m1", "lattice_lengths_A": [3.103, 3.103, 4.935], "face": "(0001)", "cells_in_the_ending": 1, "outer_planes_before_relaxing": "Ta, C at 1.3 Å, Ta at 2.5 Å", "on_the_relaxed_bare_face": "each element's outermost atom lies at a depth of 0.0 Å for Ta and 1.2 Å for C", "bare_work_function_eV": 5.05}, "film": {"formula": "WSi2", "space_group": "I4/mmm", "lattice_lengths_A": [3.204, 3.204, 7.795], "face": "(001)", "cells_in_the_ending": 1, "outer_planes_before_relaxing": "Si, W at 1.3 Å, Si at 2.6 Å", "on_the_relaxed_bare_face": "each element's outermost atom lies at a depth of 0.0 Å for Si and 1.3 Å for W", "note": "The lattice lengths are the unstrained crystal's, and the bare levels the strained film's.", "bare_work_function_eV": 4.64}, "fit": "5 cells of WSi₂(001) on 6 of Ta₂C(0001), with [100] along [11-20], in 50.0 Å² and 99 atoms; the film is strained by +0.7% and −3.1% in the plane and +0.6% along its normal", "values": {"work_of_separation_J_per_m2": 4.97, "shortest_distance_across_A": 2.41, "contact_potential_eV": -0.41}, "standard_errors": {}, "definitions": {"work_of_separation_J_per_m2": "The energy to part the interface into two relaxed slabs, with the film still strained.", "shortest_distance_across_A": "The shortest distance between an atom of the substrate and one of the film.", "contact_potential_eV": "The film's work function less the substrate's, on the bare faces that join."}, "search": ["the learned potential PET-MAD, with D3's dispersion, relaxed 32 placings, and has a work of separation of 4.96 J/m² for this one", "Ta₂C ends, before relaxing and in one cell of its face, in Ta, C at 1.3 Å, Ta at 2.5 Å", "WSi₂ ends, before relaxing and in one cell of its face, in Si, W at 1.3 Å, Si at 2.6 Å"], "other_endings": [], "bonding": "shortest distance across 2.41 Å (Si–Ta, the film's atom first); contacts within 1.17 times their covalent radii and 0.7 Å of both atoms' shortest: Si–Ta 28.0 per nm² at 2.41–3.04 Å, W–Ta 4.0 per nm² at 3.35–3.37 Å", "structure": {"cell_A": [[3.103, 0.0, 0.0], [0.0, 16.122, 0.0], [0.0, 0.0, 38.4]], "symbols": "Ta C Ta Ta C Ta Ta C Ta Ta C Ta Ta C Ta Ta C Ta Ta C Ta Ta C Ta Ta C Ta Ta C Ta Ta C Ta Ta C Ta Ta C Ta Ta C Ta Ta C Ta Ta C Ta Ta C Ta Ta C Ta Si W Si Si W Si Si W Si Si W Si Si W Si Si W Si Si W Si Si W Si Si W Si Si W Si Si W Si Si W Si Si W Si Si W Si Si W Si", "substrate_atoms": 54, "positions_from_the_learned_potential_A": [[1.55, 0.9, 6.84], [0.0, 0.0, 8.11], [0.01, 1.8, 9.35], [1.55, 0.9, 11.77], [0.0, 0.0, 13.02], [3.1, 1.79, 14.27], [1.55, 0.9, 16.78], [0.0, 16.09, 17.99], [0.0, 1.78, 19.29], [0.0, 3.59, 6.84], [1.56, 2.69, 8.11], [1.56, 4.48, 9.35], [0.0, 3.58, 11.77], [1.55, 2.69, 13.02], [1.55, 4.48, 14.27], [0.0, 3.58, 16.77], [1.55, 2.72, 18.06], [1.55, 4.6, 19.26], [1.55, 6.27, 6.84], [0.0, 5.38, 8.11], [0.01, 7.17, 9.35], [1.55, 6.27, 11.77], [3.1, 5.37, 13.02], [3.1, 7.17, 14.27], [1.55, 6.24, 16.67], [0.0, 5.43, 17.95], [0.0, 7.31, 19.09], [0.0, 8.96, 6.84], [1.56, 8.07, 8.11], [1.56, 9.86, 9.35], [3.1, 8.96, 11.77], [1.55, 8.06, 13.02], [1.55, 9.85, 14.27], [0.0, 8.95, 16.59], [1.55, 8.08, 17.82], [1.55, 9.85, 19.09], [1.55, 11.65, 6.84], [0.0, 10.75, 8.11], [0.01, 12.54, 9.35], [1.55, 11.64, 11.77], [3.1, 10.75, 13.02], [3.1, 12.54, 14.27], [1.55, 11.65, 16.61], [0.0, 10.7, 17.78], [0.0, 12.38, 19.1], [0.0, 14.33, 6.84], [1.56, 13.44, 8.11], [1.56, 15.23, 9.35], [0.0, 14.33, 11.77], [1.55, 13.43, 13.02], [1.55, 15.23, 14.27], [0.0, 14.33, 16.72], [1.56, 13.39, 17.95], [1.55, 15.14, 19.27], [0.0, 0.2, 31.56], [1.55, 1.81, 30.25], [0.0, 0.2, 29.0], [1.55, 1.82, 27.69], [3.1, 0.2, 26.39], [1.55, 1.82, 25.11], [3.1, 0.27, 23.82], [1.55, 1.82, 22.49], [3.1, 0.09, 21.25], [0.0, 13.1, 31.56], [1.55, 14.71, 30.25], [0.0, 13.1, 29.0], [1.55, 14.71, 27.69], [3.1, 13.1, 26.39], [1.55, 14.71, 25.12], [3.1, 13.09, 23.76], [1.55, 14.79, 22.62], [3.1, 13.54, 21.22], [0.0, 9.87, 31.56], [1.55, 11.49, 30.25], [0.0, 9.87, 29.0], [1.55, 11.49, 27.69], [3.1, 9.88, 26.39], [1.55, 11.48, 25.05], [3.1, 9.88, 23.65], [1.55, 11.55, 22.36], [0.0, 9.87, 21.13], [0.0, 6.65, 31.56], [1.55, 8.26, 30.25], [0.0, 6.65, 29.0], [1.55, 8.26, 27.69], [3.1, 6.65, 26.39], [1.55, 8.27, 25.05], [3.1, 6.65, 23.77], [1.55, 8.2, 22.37], [3.1, 6.25, 21.25], [0.0, 3.42, 31.56], [1.55, 5.04, 30.25], [0.0, 3.43, 29.0], [1.55, 5.04, 27.69], [3.1, 3.43, 26.39], [1.55, 5.04, 25.13], [3.1, 3.36, 23.82], [1.55, 4.96, 22.62], [3.1, 3.54, 21.23]], "relaxed_positions_A": [[1.55, 0.9, 6.84], [0.0, 0.0, 8.11], [0.01, 1.8, 9.35], [1.55, 0.9, 11.77], [0.0, 0.0, 13.02], [3.1, 1.79, 14.27], [1.55, 0.88, 16.8], [-0.0, 16.07, 18.01], [-0.0, 1.77, 19.32], [0.0, 3.59, 6.84], [1.56, 2.69, 8.11], [1.56, 4.48, 9.35], [0.0, 3.58, 11.77], [1.55, 2.69, 13.02], [1.55, 4.48, 14.27], [-0.0, 3.56, 16.79], [1.55, 2.72, 18.08], [1.55, 4.59, 19.29], [1.55, 6.27, 6.84], [0.0, 5.38, 8.11], [0.01, 7.17, 9.35], [1.55, 6.27, 11.77], [3.1, 5.37, 13.02], [3.1, 7.17, 14.27], [1.55, 6.24, 16.7], [-0.0, 5.41, 17.95], [-0.0, 7.3, 19.1], [0.0, 8.96, 6.84], [1.56, 8.07, 8.11], [1.56, 9.86, 9.35], [3.1, 8.96, 11.77], [1.55, 8.06, 13.02], [1.55, 9.85, 14.27], [-0.0, 8.94, 16.62], [1.55, 8.07, 17.84], [1.55, 9.85, 19.09], [1.55, 11.65, 6.84], [0.0, 10.75, 8.11], [0.01, 12.54, 9.35], [1.55, 11.64, 11.77], [3.1, 10.75, 13.02], [3.1, 12.54, 14.27], [1.55, 11.65, 16.64], [-0.0, 10.69, 17.8], [-0.0, 12.37, 19.13], [0.0, 14.33, 6.84], [1.56, 13.44, 8.11], [1.56, 15.23, 9.35], [0.0, 14.33, 11.77], [1.55, 13.43, 13.02], [1.55, 15.23, 14.27], [-0.0, 14.31, 16.73], [1.55, 13.39, 17.97], [1.55, 15.12, 19.31], [0.01, 0.21, 31.61], [1.55, 1.82, 30.29], [0.0, 0.21, 29.05], [1.55, 1.82, 27.73], [3.1, 0.21, 26.43], [1.55, 1.83, 25.14], [3.1, 0.28, 23.85], [1.55, 1.82, 22.47], [3.1, 0.09, 21.28], [0.01, 13.11, 31.61], [1.55, 14.72, 30.29], [0.0, 13.11, 29.05], [1.55, 14.72, 27.73], [3.1, 13.11, 26.43], [1.55, 14.72, 25.16], [3.1, 13.08, 23.79], [1.55, 14.79, 22.64], [3.1, 13.54, 21.25], [0.01, 9.88, 31.61], [1.55, 11.49, 30.29], [0.0, 9.88, 29.05], [1.55, 11.5, 27.73], [3.1, 9.88, 26.43], [1.55, 11.48, 25.08], [3.1, 9.89, 23.69], [1.55, 11.56, 22.35], [-0.0, 9.84, 21.15], [0.01, 6.66, 31.61], [1.55, 8.27, 30.29], [0.0, 6.66, 29.05], [1.55, 8.27, 27.73], [3.1, 6.66, 26.43], [1.55, 8.29, 25.08], [3.1, 6.67, 23.81], [1.55, 8.22, 22.42], [3.1, 6.28, 21.28], [0.01, 3.43, 31.61], [1.55, 5.05, 30.29], [0.0, 3.43, 29.05], [1.55, 5.05, 27.73], [3.1, 3.44, 26.43], [1.55, 5.05, 25.16], [3.1, 3.37, 23.84], [1.55, 4.97, 22.63], [3.1, 3.56, 21.26]], "largest_force_eV_per_A": 0.049}, "run_times": ["structure search with the learned potential PET-MAD and D3 (99 atoms): 72 s on 16 vCPUs (Intel Xeon).", "r²SCAN+rVV10 relaxation of a slab in our DFT code, 3 runs (45 to 99 atoms): 51 to 410 s each on 16 vCPUs (AMD EPYC, Intel Xeon).", "r²SCAN+rVV10 single point of a slab in our DFT code, 3 runs (45 to 99 atoms): 29 to 135 s each on 16 vCPUs (Intel Xeon)."]}